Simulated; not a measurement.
{"fragment": "Al(C2H5)", "formula": "AlC2H5", "face": "η₂-CuAl(001)", "about": "Part of a network of reactions for the thermal atomic layer deposition of CuAl on itself. The slab was cut from the crystal at rev-vdW-DF2's lattice (a = 12.064, b = 4.085, c = 6.914 Å), and is 11.3 Å thick, with its lowest 70% of atoms held and Al and Cu outermost. That cell is monoclinic, with β = 124.9°. In rev-vdW-DF2 it had the lowest surface energy of 43 endings of 6 low-index faces that aren't polar, each in its smallest cell, at chemical potentials midway between those of the film's equilibria with its two neighbouring solids. In rev-vdW-DF2's tests of this slab with Cl, CO and an adatom, a finer k-mesh than the energies' moved an energy of adsorption by up to 0.02 eV (1.6%), a wider cell (where the site was the same) by 0.01 eV (1.1%), and more held layers by 0.05 eV (3.6%), where the percentages are of those energies' mean size. The film is taken to be this form of the crystal, though it may grow in another, or be amorphous.", "method": "Plane-wave PAW DFT. rev-vdW-DF2 made the structures and vibrations, from starts that learned potentials proposed, and r²SCAN+rVV10, optB88-vdW and RPBE are single points on those structures. optB88-vdW is close kin to rev-vdW-DF2, so their agreement shows little, and RPBE has no dispersion, so it binds large fragments too weakly. A star marks what is adsorbed. Each fragment is alone in its cell on a clean face, where a film that grows is crowded and rough. Energies are electronic, with no zero-point energy unless they say so. The slab is Al60Cu55, with its lowest 80 atoms held, in a cell of 1.23 nm² by 30 Å, with a dipole correction. Its k-mesh is 2×2 shifted for structures and 3×3 shifted for energies, which are extrapolated from a Gaussian smearing of 0.2 eV. Each energy had a search for lower electronic states. rev-vdW-DF2's also tested for a magnet, and the other methods have spin only where it found one. Free molecules and solids were relaxed in rev-vdW-DF2 too, in cells and meshes of their own, and each method has one cutoff for them and the slab. Atoms count as bonded within 1.22 times the sum of their covalent radii plus 0.1 Å, and hollows of different stacking aren't told apart. Wavenumbers are with the slab held still, so by the reduced mass the stretch of a bond to one of its atoms is too low, by up to about half where that atom is much the lighter.", "search": "The learned potential PET-MAD relaxed 112 starts, which were made by docking it at random sites. It then tried 64 changes to the lowest. Another learned potential relaxed 144 more starts. DFT relaxed 5 of the proposed structures.", "known_errors": ["Against 9 binding energies of H, O and small molecules on Ru, Rh and Ir, derived from measurements, the mean absolute error was 0.33 eV (29% of the mean size) in rev-vdW-DF2, 0.49 (43%) in r²SCAN+rVV10, 0.33 (29%) in optB88-vdW and 0.29 (25%) in RPBE. In rev-vdW-DF2, all of them were too strong. RPBE's error is mostly that of NH₃ and two alkanes, which it binds too weakly or not at all. In rev-vdW-DF2, 7 differences between them of over 0.2 eV (0.61 on average) were 25% off, and 100% had the right sign. So rev-vdW-DF2 missed our pass mark (0.2 eV and 25%, with differences under 50% off and 85% right in sign). Trends between faces are barely tested. No measured case had a halogen, a precursor or a large ligand, or was on Mo or a compound.", "In all 26 whole reactions that were checked against tabulated enthalpies (of metal halides, carbonyls and RuO₄), all four methods put the way from the gaseous precursor to the film too far uphill, by a mean 1.6 to 1.9 eV a molecule (47% to 57% of the mean size). Their spread doesn't show this error, and how it's shared among the steps is unknown.", "A random 75 early fragments were searched again, about three times as hard and from another seed. In rev-vdW-DF2 that found a state over 0.1 eV lower (3% of a mean formation energy) in 6 of them, by at most 0.8 eV. The larger ones among them had had about 50 to 65 starts on PET-MAD, where later ones have 112."], "formation_energy_eV": {"reaction": "Al(solid) + 2 CH4(g) → Al(C2H5)* + 1.5 H2(g)", "rev-vdW-DF2": 1.0, "r²SCAN+rVV10": 1.33, "optB88-vdW": 0.8, "RPBE": 1.43, "range": "0.63 eV, 55% of their mean size (0.53 eV without RPBE)", "signs": "agree"}, "in_rev-vdW-DF2": {"bonded": "Al to 3 Al and 1 Cu", "bonds_to_the_slab_Å": {"Al1–Al(s)": [2.65, 2.67, 2.68], "Al1–Cu(s)": [2.74]}, "own_bonds_Å": {"Al1–C2": 2.0, "C2–H3": 1.1, "C2–H4": 1.1, "C2–C5": 1.53, "C5–H6": 1.1, "C5–H7": 1.1, "C5–H8": 1.1}, "bader_charge_e": 0.46, "bader_charges_e": {"Al1": 1.13, "C2": -0.63, "H3": -0.01, "H4": -0.01, "C5": 0.04, "H6": -0.02, "H7": -0.01, "H8": -0.02}, "work_function_eV": {"clean": 4.09, "with_it": 4.29}, "d_band_centre_of_the_bonded_atoms_when_clean_eV": -3.45, "largest_move_of_a_slab_atom_Å": 0.53, "wavenumbers_cm-1": "19 49 73 135 166 171 219 265 554 587 889 923 982 1140 1208 1359 1397 1439 1446 2914 2922 2958 2969 2983", "poses_and_their_eV_above_it_on_the_structures_mesh": [["Al to 3 Al and 1 Cu", 0.0], ["Al to 3 Al and 1 Cu", 0.02]], "structure_Å": "Al1 0.00 0.00 1.71; C2 -0.26 -0.50 3.63; H3 -0.95 0.24 4.07; H4 0.71 -0.37 4.13; C5 -0.79 -1.93 3.84; H6 -1.76 -2.08 3.34; H7 -0.93 -2.16 4.91; H8 -0.10 -2.68 3.43; Al(s) 1.12 1.91 0.27; Cu(s) -1.09 -1.83 -0.02; Al(s) 1.44 -1.63 0.15; Al(s) -2.13 0.47 0.16"}, "run_times": ["a search for a fragment's poses with the learned potential PET-MAD (123 atoms): 857 s on 16 vCPUs (AMD EPYC).", "relaxations with a learned potential, and not DFT (123 atoms): 28 s on one shared H100.", "rev-vdW-DF2 relaxation of a slab, 6 runs (115 to 123 atoms): 109 to 1,275 s each on 16 vCPUs (AMD EPYC, Intel Xeon).", "rev-vdW-DF2 single point on a slab, with a search for lower electronic states, 3 runs (115 to 123 atoms): 36 to 922 s each on 16 vCPUs (AMD EPYC, Intel Xeon).", "r²SCAN+rVV10 single point on a slab, with a search for lower electronic states, 2 runs (115 to 123 atoms): 228 to 496 s each on 16 vCPUs (AMD EPYC, Intel Xeon).", "optB88-vdW single point on a slab, with a search for lower electronic states, 2 runs (115 to 123 atoms): 118 to 135 s each on 16 vCPUs (AMD EPYC, Intel Xeon).", "RPBE single point on a slab, with a search for lower electronic states, 2 runs (115 to 123 atoms): 63 to 85 s each on 16 vCPUs (AMD EPYC).", "rev-vdW-DF2 force constants of an adsorbate by finite differences in the DFT code, 2 runs (123 atoms): 828 to 1,172 s each on 16 vCPUs (Intel Xeon)."]}